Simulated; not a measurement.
{"formula": "Mg2Hg", "space_group": "Pnma", "property": "plasma frequency and Fermi velocity", "method": {"name": "r²SCAN", "program": "The DFT code and BoltzTraP2 26.3.1", "known_error": "In our tests on 28 metals, its plasma frequencies missed the measured ones by 13% in the median and were mostly too high, most of all in the magnets Fe and FeSn, at 1.7 and 2.6 times the measured."}, "notes": ["BoltzTraP2 interpolated the bands from 2520 irreducible k-points. The sums over the Fermi surface are at 300 K, without spin–orbit coupling. The plasma frequency is Drude's, unscreened. All electrons are taken to have one mean free path λ, which isn't calculated. Correlations that make electrons heavier are left out."], "values": {"plasma_frequency_eV": 6.31, "rms_fermi_velocity_1e5_m_per_s": 9.66, "resistivity_times_mean_free_path_1e-16_ohm_m2": 12.9, "lowest_plasma_frequency_eV": 6.15, "highest_plasma_frequency_eV": 6.41, "resistivity_times_mean_free_path_along_best_axis_1e-16_ohm_m2": 12.8, "resistivity_times_mean_free_path_along_worst_axis_1e-16_ohm_m2": 13.0}, "structure": {"cell": {"a": 6.181, "b": 4.605, "c": 8.812}, "sites": [["Mg", "4c", 0.0449, 0.25, 0.2088], ["Mg", "4c", 0.1765, 0.25, 0.5591], ["Hg", "4c", 0.2161, 0.25, 0.882]], "relaxed_in": "r²SCAN", "starting_structure": "a measured one from the Crystallography Open Database"}, "ground_state": {"method": "r²SCAN", "program": "dft", "energy_above_hull_meV_per_atom": 0, "magnetic_order": "none"}, "notes_on_the_results": {"notes": ["The plasma frequency is 6.41 eV along a, 6.37 along b and 6.15 along c, with a root mean square of 6.31. On their own k-mesh, these sums have 0.34 states per eV and atom at the Fermi level.", "The resistivity times λ is 12.8 × 10⁻¹⁶ Ω m² along b, 12.9 along a and 13.0 along c, with a harmonic mean of 12.9."]}, "run_times": {"this_property": ["r²SCAN single point with band energies, 10 runs (12 atoms, 180 k-points): from 9 s (bands at 64 k-points) to 62 s (bands at 1,260 k-points) on 16 vCPUs (AMD EPYC), summing to 4.3 min.", "BoltzTraP2, band interpolation and Boltzmann transport, 5 runs (12 atoms, 10 bands): from 10 s (64 irreducible k-points) to 40 s (2,520 irreducible k-points) on 4 vCPUs (AMD EPYC), summing to 95 s.", "Together these used 75 vCPU-minutes."]}}